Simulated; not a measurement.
{"formula": "K2Mn(SO4)2·2H2O", "space_group": "P-1", "property": "a calculation that gave no result", "of": "relaxed structure and ground state", "method": {"name": "r²SCAN", "program": "ABINIT 10.8.3", "in_general": "The crystal is relaxed with density functional theory in ABINIT, a plane-wave PAW code, using r²SCAN, a meta-GGA functional, with spin. DFT starts from a learned potential's guess (PET-MAD or PET-OMat) where that lies near the starting structure, and from the starting structure too where the guess goes far. A few collinear magnetic orders are tried wherever a moment survives, and the relaxation keeps the starting symmetry unless such an order lowers it. All this is at 0 K, for perfectly ordered crystals, without zero-point energy, spin–orbit coupling, a Hubbard U or long-range dispersion forces. ABINIT's PAW files are the JTH set, which was made with PBE."}, "notes": ["Its times may leave out other runs that it had begun."], "structure": {"relaxed_in": null, "starting_structure": "a measured one from the Crystallography Open Database", "before_relaxation": {"space_group": "P-1", "cell": {"a": 6.574, "b": 7.332, "c": 10.7, "alpha": 72.89, "beta": 73.91, "gamma": 69.77}, "sites": [["K", "2i", 0.2094, 0.2512, 0.0997], ["K", "2i", 0.265, 0.734, 0.4267], ["Mn", "2i", 0.2475, 0.0274, 0.7495], ["H", "2i", 0.181, 0.409, 0.7205], ["H", "2i", 0.271, 0.668, 0.841], ["H", "2i", 0.335, 0.685, 0.718], ["H", "2i", 0.337, 0.327, 0.7836], ["S", "2i", 0.254, 0.7761, 0.0755], ["S", "2i", 0.2665, 0.2269, 0.4162], ["O", "2i", 0.0743, 0.3671, 0.363], ["O", "2i", 0.1087, 0.8808, 0.1824], ["O", "2i", 0.1417, 0.6583, 0.0441], ["O", "2i", 0.1894, 0.1053, 0.5476], ["O", "2i", 0.238, 0.7229, 0.7717], ["O", "2i", 0.2877, 0.3141, 0.7306], ["O", "2i", 0.3091, 0.9291, 0.9554], ["O", "2i", 0.3931, 0.089, 0.3244], ["O", "2i", 0.412, 0.3316, 0.4296], ["O", "2i", 0.4595, 0.6484, 0.1208]]}}, "notes_on_the_results": {"notes": ["Our own script stopped ABINIT's run of band energies, because its log had been silent for 30 minutes. But ABINIT logs only the first k-point of such a run, so it was probably still working. That is listed as an error, though the stop was ours."]}, "run_times": {"this_calculation": ["The learned potential PET-OMat, first guess at the structure, which DFT may not use (38 atoms): 15 s on 4 vCPUs (Intel Xeon).", "ABINIT, r²SCAN single point, 23 runs (spin-polarised): from 15 min (38 atoms, 12 k-points, light settings) to 5.2 h (76 atoms, 32 k-points) on 16 vCPUs, summing to 22 h.", "The learned potential PET-OMat, finite-difference Hessian to precondition DFT's relaxation, 2 runs (38 atoms): 19 s each on 4 vCPUs (AMD EPYC).", "ABINIT, r²SCAN relaxation (38 atoms, 12 k-points, spin-polarised, 7 steps): 5.4 h on 16 vCPUs (AMD EPYC).", "ABINIT, r²SCAN relaxation, unfinished (38 atoms, 12 k-points, spin-polarised): 8.0 h on 16 vCPUs (AMD EPYC).", "ABINIT, r²SCAN single point with band energies, unfinished (38 atoms, 64 k-points, spin-polarised): 2.2 h on 16 vCPUs (AMD EPYC).", "Together these used 602 vCPU-hours."]}}